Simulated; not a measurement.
{"formula": "K3O(NO2)", "space_group": "I4cm", "property": "band gap under pressure", "method": {"name": "r²SCAN, from cells of slightly less and more volume with the shape and atoms relaxed, at 0 K", "program": "dft", "known_error": "In our tests of r²SCAN on nine mostly stiff crystals without moments, the gap's dE/d ln V was on average 1.0 eV from the measured one and its dE/dP 7 meV per GPa, though a soft crystal's error per GPa can be many times that."}, "caution": "The crystal's structure or ground state is in some doubt; see the notes after the results.", "structure": {"cell": {"a": 7.157, "c": 10.37}, "sites": [["K", "4a", 0, 0, 0], ["K", "8c", 0.1868, 0.6868, 0.2603], ["N", "4b", 0.5, 0, 0.0314], ["O", "4a", 0, 0, 0.2462], ["O", "8c", 0.1054, 0.6054, 0.9657]], "relaxed_in": "r²SCAN", "starting_structure": "a measured one from the Crystallography Open Database"}, "values": {"gap_slope_with_pressure_meV_per_GPa": -50.5, "gap_slope_with_log_volume_eV": 1.24, "least_direct_gap_slope_with_log_volume_eV": 1.05, "hydrostatic_bulk_modulus_GPa": 24.6}, "ground_state": {"method": "r²SCAN", "program": "dft", "energy_above_hull_meV_per_atom": 22, "band_gap_eV": 0.32, "magnetic_order": "none"}, "notes_on_the_results": {"notes": ["With 1% less and more volume (steps of 0.01 in ln V), and the shape and atoms relaxed, the pressure changes by +0.25 and −0.24 GPa, which is a bulk modulus of 24.6 GPa. Each 1% of volume changes a by 0.37% and c by 0.27%.", "The r²SCAN gap changes by −12 meV when squeezed and by +13 meV when stretched, so dE/d ln V is 1.24 eV and dE/dP is −50.5 meV per GPa.", "The least direct gap changes by −10 meV when squeezed and by +11 meV when stretched, so its dE/d ln V is 1.05 eV and its dE/dP is −42.7 meV per GPa.", "The remaining notes are on the crystal's structure and ground state.", "In r²SCAN, a gap as narrow as this crystal's is often half the real one, or less."]}, "run_times": {"this_property": ["r²SCAN relaxation in a fixed cell, 5 runs (14 atoms, 144 k-points): from 8 s (1 step) to 21 s (6 steps) on 16 vCPUs (AMD EPYC), summing to 63 s.", "r²SCAN single point with band energies, 3 runs (14 atoms, 5×5×5 k-mesh, bands at 32 k-points): 27 to 29 s each on 4 vCPUs (AMD EPYC), summing to 83 s.", "Together these used 22 vCPU-minutes."]}}